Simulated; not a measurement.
{"formula": "Sc2AgAl", "space_group": "P4/mmm", "property": "relaxed structure and formation energy", "method": {"name": "r²SCAN", "program": "dft", "known_error": "On alloys and other crystals with few anions or none in our tests, it missed measured formation enthalpies by 0.05 eV per atom and volumes by 1.5% on average. Its competing phases and elements may have used one too. Put on one zero, their energies agreed within 0.13 meV per atom in nine of ten, but about one magnetic run in fifty ended in another state."}, "notes": ["A learned potential took the relaxation's first steps, and DFT finished it. No distortion of lower symmetry was looked for, except any that an order of spins or orbitals brings, so the crystal may be unstable against one.", "The hull is built from a list of measured and predicted phases of these elements, in the same method. Most of those were relaxed by a learned potential and then loosely by DFT, which in a few left the potential's cell as it was.", "In our tests the cohesive energies of 22 transition metals missed by 0.4 eV per atom on average, and a compound carries its elements' errors in proportion.", "The states at the Fermi level are averaged over about 0.1 eV.", "The formation energy is relative to hcp Sc (ferromagnetic in r²SCAN, unlike the real metal; the moments lower that metal by about 40 meV per Sc atom), fcc Ag and fcc Al."], "values": {"formation_energy_eV_per_atom": -0.374, "energy_above_hull_meV_per_atom": 2, "cohesive_energy_eV_per_atom": 4.0, "band_gap_eV": 0.0, "states_at_fermi_level_per_eV_per_atom": 0.57, "unenhanced_sommerfeld_coefficient_mJ_per_K2_per_mol_of_atoms": 1.34, "density_g_per_cm3": 4.73, "volume_Å3_per_atom": 19.71, "magnetic_order": "none", "dimensions_of_bonding": 3, "is_polar": false, "nearest_neighbours_Å": {"Sc–Ag": 2.94, "Sc–Al": 2.96}, "neighbours": {"Sc": "4 Ag at 2.94 Å, 4 Al at 2.96 Å and 6 Sc (4 at 3.32, 1 at 3.55 and 1 at 3.59 Å)", "Ag": "8 Sc at 2.94 Å and 4 Ag at 3.32 Å", "Al": "8 Sc at 2.96 Å"}, "shortest_distances_of_other_pairs_Å": {"Al–Al": 3.32, "Ag–Al": 3.57}, "lowest_mixture_of_other_formulas": [{"formula": "Sc3Ag2Al", "space_group": "Cmmm", "share_of_atoms": 0.75, "formation_energy_eV_per_atom": -0.342, "structure_is_by_analogy": true}, {"formula": "ScAl", "space_group": "Pbam", "share_of_atoms": 0.25, "formation_energy_eV_per_atom": -0.479, "structure_is_from": "OQMD"}], "energy_above_that_mixture_meV_per_atom": 2}, "structure": {"cell": {"a": 3.324, "c": 7.136}, "sites": [["Sc", "2g", 0, 0, 0.2485], ["Ag", "1c", 0.5, 0.5, 0], ["Al", "1d", 0.5, 0.5, 0.5]], "relaxed_in": "r²SCAN", "before_relaxation": {"source": "a calculated one from the Alexandria database", "space_group": "P4/mmm", "cell": {"a": 3.342, "c": 7.139}, "sites": [["Sc", "2g", 0, 0, 0.2498], ["Ag", "1c", 0.5, 0.5, 0], ["Al", "1d", 0.5, 0.5, 0.5]]}}, "notes_on_the_results": {"notes": ["Another structure of this formula, one from Alexandria in space group P4/mmm too but with its atoms arranged differently, lies 8 meV per atom above the crystal.", "The relaxed crystal is itself among the listed phases, one from Alexandria.", "No lower state came from starting with parallel or opposed spins."]}, "run_times": {"relaxation_and_ground_state": ["The learned potential PET-MAD, first guess at the structure, which DFT may not use (4 atoms): 13 s on 4 vCPUs (AMD EPYC).", "r²SCAN single point, 11 runs: from 5 s (4 atoms, 128 k-points, spin-polarised) to 15 s (8 atoms, 256 k-points, spin-polarised, light settings) on 4 vCPUs (AMD EPYC), summing to 96 s.", "r²SCAN relaxation (4 atoms, 486 k-points, 6 steps): 11 s on 4 vCPUs (AMD EPYC).", "r²SCAN relaxation (4 atoms, 2,700 k-points, 5 steps): 10 s on 16 vCPUs (AMD EPYC).", "r²SCAN single point with band energies (4 atoms, 576 k-points, bands at 256 k-points): 14 s on 4 vCPUs (AMD EPYC).", "Together these used 12 vCPU-minutes."]}}